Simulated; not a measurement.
{"formula": "CsB3O5", "space_group": "P2_12_12_1", "property": "relaxed structure and ground state", "method": {"name": "r²SCAN", "program": "dft", "in_general": "The crystal is relaxed with density functional theory in a plane-wave PAW code, using r²SCAN, a meta-GGA functional, with spin. DFT starts from a learned potential's guess (PET-MAD or PET-OMat) where that lies near the starting structure, and from the starting structure too where the guess goes far. A few collinear magnetic orders are tried wherever a moment survives, and the relaxation keeps the starting symmetry unless such an order lowers it. All this is at 0 K, for perfectly ordered crystals, without zero-point energy, spin–orbit coupling, a Hubbard U or long-range dispersion forces."}, "values": {"volume_Å3_per_atom": 13.67, "density_g_per_cm3": 3.31, "formation_energy_eV_per_atom": -2.592, "cohesive_energy_eV_per_atom": 6.31, "band_gap_eV": 6.13, "least_direct_gap_eV": 6.15, "magnetic_order": "none"}, "structure": {"cell": {"a": 6.047, "b": 8.48, "c": 9.599}, "sites": [["Cs", "4a", 0.0072, 0.2359, 0.1326], ["B", "4a", 0.0306, 0.9255, 0.8038], ["B", "4a", 0.071, 0.1472, 0.6445], ["B", "4a", 0.2364, 0.6275, 0.033], ["O", "4a", 0.0447, 0.7697, 0.7745], ["O", "4a", 0.0891, 0.5619, 0.944], ["O", "4a", 0.1277, 0.4804, 0.6026], ["O", "4a", 0.1682, 0.03, 0.7387], ["O", "4a", 0.2502, 0.2159, 0.5608]], "relaxed_in": "r²SCAN", "starting_structure": "a measured one from the Crystallography Open Database", "before_relaxation": {"space_group": "P2_12_12_1", "cell": {"a": 6.213, "b": 8.521, "c": 9.17}, "sites": [["Cs", "4a", 0.0196, 0.2412, 0.1293], ["B", "4a", 0.0288, 0.9247, 0.8051], ["B", "4a", 0.0755, 0.149, 0.6477], ["B", "4a", 0.2342, 0.629, 0.0306], ["O", "4a", 0.0376, 0.772, 0.7672], ["O", "4a", 0.0857, 0.5656, 0.9435], ["O", "4a", 0.127, 0.4786, 0.5974], ["O", "4a", 0.1679, 0.0306, 0.7449], ["O", "4a", 0.248, 0.2147, 0.5589]]}}, "measured": ["Measured at an unlisted temperature: a = 6.213 Å, b = 8.521 Å and c = 9.170 Å (Krogh-Moe, Acta Crystallographica B, 1974; COD 2105428). The relaxed volume is 1.4% larger. In the measured cell, the relaxed fractional coordinates put every atom within 0.10 Å of its measured place."], "notes_on_the_results": {"notes": ["Relaxed CsB₃O₅: space group P2_12_12_1, 36 atoms in the primitive cell, 13.67 Å³ per atom, 3.31 g/cm³", "Neighbours: Cs has 9 O at 3.03 to 3.65 Å [2 more O at 3.88 to 3.93 Å]. B1 and B3 have 3 O at 1.35 to 1.40 Å. B2 has 4 O (3 at 1.47 and 1 at 1.48 Å). O1 has 2 B at 1.35 and 1.47 Å (123° apart) and 2 Cs at 3.03 and 3.61 Å. O2 and O3 have 2 B at 1.35 to 1.48 Å (120 to 126° apart) and 2 Cs at 3.23 to 3.65 Å. O4 has 2 B at 1.37 and 1.47 Å (118° apart) and 2 Cs at 3.11 and 3.16 Å. O5 has 2 B at 1.36 and 1.47 Å (123° apart) and 1 Cs at 3.35 Å. The shortest Cs–B distance is 3.52 Å and Cs–Cs 3.96 Å.", "Formation energy: −2.592 eV per atom, from bcc Cs (space group Im-3m), α-rhombohedral B (space group R-3m) and O₂ molecules.", "Magnetism: no moments survive from a start with parallel spins.", "Band gap (r²SCAN): 6.13 eV, indirect, from a point near k = (0, 0.23, 0) to Γ. At their nearest, the two edges' k-points lie 0.17 Å⁻¹ apart. The least direct gap is 6.15 eV, at Γ. Here k is in the reciprocal axes of the conventional cell."]}, "run_times": {"this_calculation": ["The learned potential PET-MAD, first guess at the structure, which DFT may not use (36 atoms): 16 s on 4 vCPUs (Intel Xeon).", "r²SCAN single point, 2 runs (36 atoms): 15 s (24 k-points, spin-polarised) and 18 s (72 k-points) on 16 vCPUs (AMD EPYC).", "r²SCAN relaxation (36 atoms, 24 k-points, 9 steps): 35 s on 16 vCPUs (Intel Xeon).", "r²SCAN single point with band energies, 2 runs (36 atoms, 24 k-points): 12 s (bands at 11 k-points) and 28 s (bands at 58 k-points) on 16 vCPUs (AMD EPYC).", "Together these used 30 vCPU-minutes."]}}